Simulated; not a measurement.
{"formula": "LaRh2Bi", "space_group": "R-3m", "property": "optical response and colour of a metal", "method": {"name": "r²SCAN", "program": "dft", "known_error": "In our tests on 21 metals, its reflectance near 633 nm missed the measured one by 4 percentage points in the median, but by 19 to 28 in copper, TiN and AuAl₂, and in an earlier test by 38 in VN."}, "notes": ["The spectrum is that of independent particles, without local fields or spin–orbit coupling. The free electrons' damping isn't calculated, but taken as 0.1 eV. The transitions between bands are smeared by 0.1 eV, and their lifetimes, which would smooth peaks and dips, are left out.", "A reflectance is a flat surface's at normal incidence, and the colour is that of its mirror reflection in daylight. They and ε are means over polarisations. The film is free-standing and has that mean ε, and the sunlight is AM1.5G. The sphere is far smaller than the wavelength, and a value for a range is a mean over photon energy.", "r²SCAN misplaces the f levels of La, so the transitions from or to them are unreliable.", "The lowest plasmon is taken as the first energy at which ε₁ rises through zero with an ε₂ under 2, or under 5 if that zero is sharp. The strongest peak of energy loss can lie far higher. Over 8 eV ε₁ often grazes zero, so the plasmon can be many eV wide, and another zero could have counted. Its energy hasn't been tested against measurement."], "structure": {"cell": {"a": 4.68, "c": 14.179}, "sites": [["La", "3a", 0, 0, 0], ["Rh", "6c", 0, 0, 0.205], ["Bi", "3b", 0, 0, 0.5]], "relaxed_in": "r²SCAN", "starting_structure": "a calculated one from the Alexandria database"}, "values": {"unscreened_plasma_energy_of_free_electrons_eV": 4.96, "least_unscreened_plasma_energy_over_polarisations_eV": 3.07, "polarisation_of_plasmon_and_onset": "across c", "lowest_plasmon_eV": 11.31, "interband_onset_eV": null, "reflectance_percent": {"450 nm": 48, "550 nm": 46, "633 nm": 46, "650 nm": 47}, "permittivity_at_633_nm": {"ε1": 3.2, "ε2": 15}, "interband_ε2": {"0.5 eV": 25, "0.75 eV": 17, "1 eV": 11, "1.25 eV": 14, "1.5 eV": 15, "2 eV": 15, "3 eV": 13, "5 eV": 7.4}, "colour_CIELAB": {"L*": 74, "a*": 0, "b*": -1, "C*": 1}, "sunlight_absorbed_by_an_opaque_piece_percent": 46, "daylight_through_a_10_nm_film_percent": 29, "width_of_hyperbolic_range_eV": 0.0, "absorption_of_a_small_sphere_in_water_um2_per_um3": {"400 to 700 nm": 16, "700 to 1350 nm": 7.2}, "mean_interband_ε2_from_800_to_2500_nm": 16}, "ground_state": {"method": "r²SCAN", "program": "dft", "energy_above_hull_meV_per_atom": 111, "magnetic_order": "none"}, "notes_on_the_results": {"notes": ["The free electrons' plasma energy is 4.96 eV (5.7 across c and 3.1 along c). The plasmon is given for light polarised across c, where the crystal conducts best. That polarisation's ε₁ first rises through zero at 1.91 eV, but with an ε₂ of 12 that is too damped to count as a plasmon. The lowest zero that is sharp, or has little loss, is the plasmon at 11.31 eV.", "Up to 8 eV, the mean ε₂ of the transitions between bands has a local peak of 16 at 1.6 eV. For light polarised across c, the ε₂ of the transitions between bands is already over 1 at 0.3 eV, the lowest energy that is looked at, so no onset is given. A clear window, in which it stays under 1 just above the plasmon, is looked for only where the plasmon lies under 5 eV.", "At 633 nm, depending on the polarisation, it reflects 45% across c and 50% along c, a contrast of 6 points by the unrounded values.", "The absorption of a small sphere of it in water has no strong, clear peak between 0.5 and 5 eV, but rises to 58 μm² per μm³ by 5 eV. The sphere's plasmon needs ε₁ near −3.5 and a small ε₂.", "From 0.99 eV to 1.91 eV, ε₁ is negative for one polarisation and positive for another, and that is the widest of several such stretches. But to count as hyperbolic it has to be larger in size than ε₂ in both, and no such range is 0.05 eV wide. Within that stretch it comes nearest at 1.10 eV, where ε is −9.9 + 16i across c and 6.0 + 10i along c."]}, "run_times": {"this_property": ["r²SCAN single point with independent-particle optics (4 atoms, 675 k-points, 79 bands, k·p interpolation between the k-points): 1.8 min on 4 vCPUs (Intel Xeon)."]}}